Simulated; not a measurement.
{"formula": "Rb2AlPu3O12", "space_group": "R-3m", "property": "refractive index and optical absorption", "method": {"name": "r²SCAN by independent particles, moved to HSE06's gap, without excitons, local fields, phonons or spin–orbit coupling", "program": "dft", "known_error": "We have no test on magnets, and in our tests on 54 other crystals with direct gaps over 1.2 eV, it missed the refractive index measured below the gap by 3% on average."}, "notes": ["Spin–orbit coupling, which is left out, splits a partly filled f shell, and may change the gap and this spectrum markedly.", "The onsets share the error of HSE06's gap. We have no test on such magnets, and in our tests on four magnetic dioxides of actinides HSE06 missed the measured gap by 0.3 eV on average.", "Coordinates of k are in the reciprocal axes of the conventional cell.", "The remaining notes are on the crystal's structure and ground state.", "A partly filled 5f shell has several states in r²SCAN, and a calculation can end in one that is up to 0.1 eV per atom above the lowest, with another gap and another ranking of the magnetic orders.", "r²SCAN puts the filled 5f levels of plutonium too high and the empty ones too low, so the real gap may be much wider than r²SCAN's, as it was by 1.5 to 2 eV in our tests of three dioxides.", "With spin–orbit coupling a gap in r²SCAN is usually too narrow, so it needn't be nearer the real one than the gap without.", "r²SCAN can choose the wrong magnetic order, or give one to a crystal that really has none."], "caution": "Some of these results are doubtful; see the notes after them.", "values": {"refractive_index_at_long_wavelengths": 2.18, "electronic_permittivity": 4.76, "refractive_index_at_589_nm": 2.44, "refractive_index_at_589_nm_by_polarisation": {"across c": 2.54, "along c": 2.22}, "birefringence_at_long_wavelengths": 0.188, "birefringence_at_589_nm": 0.487, "abbe_number": null, "onset_of_direct_absorption_at_1_per_μm_eV": 2.39, "onset_above_band_gap_eV": 0.03, "onset_of_direct_absorption_at_10_per_μm_eV": 2.42, "direct_absorption_at_589_nm_per_μm": 0, "efficiency_of_an_ideal_solar_cell_0.5_μm_thick_by_direct_absorption_percent": 14.4}, "structure": {"cell": {"a": 7.775, "c": 16.948}, "sites": [["Rb", "6c", 0, 0, 0.3697], ["Al", "3a", 0, 0, 0], ["Pu", "9d", 0.5, 0, 0.5], ["O", "18h", 0.1169, 0.8831, 0.9382], ["O", "18h", 0.1282, 0.8718, 0.1988]], "relaxed_in": "r²SCAN", "starting_structure": "a calculated one from the Alexandria database"}, "ground_state": {"method": "r²SCAN", "program": "dft", "energy_above_hull_meV_per_atom": 89, "magnetic_order": "ferromagnetic", "kind_of_order_is_decided_in_this_method": false}, "notes_on_the_results": {"notes": ["Every transition is moved up by 1.43 eV, which makes the least direct gap 2.39 eV, as in HSE06. The band gap in HSE06 is 2.37 eV, and without phonons nothing is absorbed between the two.", "The transition across r²SCAN's least direct gap, at a point near k = (0.17, 0.17, 0), is forbidden or nearly so: its Kane energy 2|p|²/m is under 0.01 eV. No transition at that point up to 3.0 eV higher has a mean Kane energy of 1 eV. But absorption is strong just above that gap, so the transition across the least direct gap doesn't describe the edge.", "Some polarisation reaches 1 per μm at 2.39 eV, and at 3.18 eV all of them do, a spread of 0.79 eV. By axis, it is first reached at 2.39 eV across c and 2.48 eV along c.", "Up to 9 eV, the mean ε₂, smoothed by 0.1 eV, has peaks of 3.0 at 2.6 eV, 3.7 at 4.1 eV and 4.4 at 6.8 eV.", "The mean index doesn't rise from 656 nm to 486, where it is 2.35 and 2.34, so it has no Abbe number.", "Sunlight (AM1.5G) offers 8.0 mA/cm² above the band gap of 2.37 eV, of which a film 500 nm thick on a mirror, with no reflection at its front, absorbs 7.6. With only the radiative loss of a perfect absorber with that gap, a film's efficiency would be 14.4%. That is as uncertain as the absorption near the edge.", "The shift exceeds the gap that it corrects, so the strength of the absorption near the edge is uncertain. Where that absorption is strong, the index is uncertain too, even at long wavelengths. In a magnet one shift for all transitions is crude, and those within an ion's own shell, which colour many such crystals, are missing. Its magnetic order, with its orbitals, has less symmetry than the given structure, and so adds to any difference between polarisations. Domains, or warmth, would average that part out. With Pu, spin–orbit coupling could lower the edge by anything from almost nothing to about 1.2 eV, and no value from this spectrum is corrected for that. If p, d or f levels of Pu form a band edge, spin–orbit coupling mixes them, which can brighten a weak or forbidden transition, though not one that parity forbids, and can shrink the spread between polarisations. r²SCAN misplaces the f levels of Pu, so the transitions from or to them are unreliable.", "The order of its spins splits polarisations that the given structure makes alike, so the spread of the onsets is unsure, and the birefringence may owe something to that order.", "The remaining notes are on the crystal's structure and ground state.", "The ground state's moments on plutonium are the spins alone, without the orbital moments that spin–orbit coupling brings. The real moments on plutonium, and their order, may be quite different, or they may vanish.", "The magnetic order is undecided, since an order that lay near or below parallel spins in rougher runs has no final run on this structure.", "A distortion to a lower symmetry strains the crystal by up to 0.8% and shifts atoms by up to 0.10 Å, which is averaged out in the structure that is given."]}, "run_times": {"this_property": ["HSE06 single point with band energies, 2 runs (18 atoms, 3×3×3 k-mesh, bands at 8 k-points, spin-polarised): 5.1 to 8.8 min each on 16 vCPUs (Intel Xeon).", "PBEsol+U single point, 2 runs (18 atoms, 2×2×2 k-mesh, spin-polarised): 13 to 22 s each on 4 vCPUs (Intel Xeon).", "PBEsol+U search for the lowest filling of the orbitals (18 atoms, 2×2×2 k-mesh, spin-polarised, light settings): 57 s on 4 vCPUs (Intel Xeon).", "r²SCAN single point with independent-particle optics, 2 runs (18 atoms, 135 k-points, spin-polarised): 3.2 min (1 k-point for the optics, 61 empty bands) and 13 min (97 empty bands, k·p interpolation between the k-points) on 16 vCPUs (Intel Xeon).", "Together these used 8.2 vCPU-hours."]}}